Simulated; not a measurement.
{"material": "amorphous B₀.₉Hf₀.₁O₁.₅₅ on Si", "family": "amorphous insulators on silicon, germanium and other cubic channels", "design": {"channel": "Si", "host": "B", "guest": "Hf", "share": 0.1, "nitrogen": 0}, "what": "one cell of amorphous B₀.₉Hf₀.₁O₁.₅₅", "formula": "Hf5B44O76", "method": "Quenched from the melt with the learned potential PET-MAD, which also gave the vibrations, and relaxed with its cell in r²SCAN (our DFT code). The gap with vibrations is from one snapshot, so its difference from the gap at rest is noisy. A gap is at Γ. It passes over one filled level for every 20 anions, and up to as many empty ones that are spread over fewer than ten atoms. The optical permittivity is from r²SCAN in VASP.", "check_against_measurements": {"summary": "This method failed its check, against internal photoemission from one group on 12 channels and photoemission from seven groups on silicon. Between channels, a change in the insulator's conduction edge over the channel's valence edge was 0.68 eV off (root mean square), where 0.5 was allowed and predicting no change gives 0.70. A change of insulator was 0.69 eV off for electrons, against 0.64, and 0.87 for holes, against 0.92. Without silica, both were about twice as far off as predicting no change. Against internal photoemission, the conduction edges of insulators other than silica lay 0.5 eV too low on silicon, on average, and 0.5 eV too high on germanium. Barriers for holes were 0.7 eV too high on average, and Al₂O₃'s and HfO₂'s on silicon 0.9 to 2.3 eV too high. Nine of the alloy channels weren't compared, SiGe among them. The channel's gap, which the barrier for electrons subtracts, is unchecked, as are the density, the permittivity and the bonds.", "properties": {}}, "caveats": ["By our own rule, a cell is partly crystallised if its cations' strongest Bragg peak is over half a perfect crystal's. Glassy ones have 0.15 to 0.4 of it, and some lie between.", "The hybrid's gaps of these glasses can miss those of real films by about 2 eV either way. Silica's is 9.9 eV against a measured 8.9 (Afanas'ev and Stesmans, 2000)."], "quench_ps": 14.1, "partly_crystallised": false, "density_g_cm3": 2.511, "optical_permittivity_zz": 2.257, "gap_ev": {"r2scan": 6.054, "hse06": 7.191, "dielectric_dependent_pbe0": 9.889, "dielectric_dependent_pbe0_with_vibrations": 9.145}, "cations": {"B": {"anions_around": 3.023, "median_bond_angstrom": 1.366}, "Hf": {"anions_around": 6.2, "median_bond_angstrom": 2.064}}, "largest_force_left_ev_angstrom": 0.035, "structure_from_learned_potential": {"lattice_angstrom": [[12.075, 0.0, 0.0], [0.0, 12.075, 0.0], [0.0, 0.0, 12.075]], "sites_fractional": [["B", 0.4147, 0.447, 0.4071], ["O", 0.686, 0.1763, 0.4407], ["O", 0.0424, 0.5692, 0.9627], ["O", 0.9912, 0.5896, 0.3012], ["B", 0.7432, 0.0718, 0.9993], ["O", 0.1318, 0.878, 0.7872], ["O", 0.96, 0.4265, 0.6524], ["B", 0.7961, 0.4401, 0.0802], ["O", 0.9796, 0.2568, 0.7841], ["Hf", 0.7157, 0.0757, 0.5719], ["B", 0.5548, 0.0486, 0.0582], ["O", 0.659, 0.0066, 0.0437], ["O", 0.9261, 0.2313, 0.9686], ["B", 0.2101, 0.801, 0.7894], ["O", 0.2337, 0.2795, 0.2319], ["B", 0.8963, 0.9902, 0.4733], ["O", 0.1118, 0.4607, 0.7808], ["O", 0.359, 0.2257, 0.0829], ["O", 0.0713, 0.2465, 0.5466], ["O", 0.1187, 0.2493, 0.9238], ["O", 0.679, 0.8243, 0.3878], ["B", 0.3195, 0.8358, 0.1983], ["O", 0.1907, 0.1392, 0.1075], ["Hf", 0.1895, 0.1, 0.9092], ["O", 0.954, 0.6175, 0.6551], ["B", 0.7908, 0.5553, 0.4405], ["O", 0.7921, 0.9787, 0.4242], ["O", 0.7926, 0.3206, 0.3507], ["B", 0.4701, 0.2452, 0.0745], ["O", 0.2272, 0.7446, 0.8893], ["B", 0.5542, 0.7578, 0.7641], ["B", 0.0024, 0.4525, 0.7604], ["O", 0.3819, 0.1239, 0.6886], ["B", 0.5069, 0.7586, 0.1618], ["B", 0.7567, 0.2625, 0.4421], ["O", 0.8328, 0.3893, 0.1752], ["B", 0.1217, 0.5644, 0.0437], ["B", 0.0954, 0.1182, 0.1718], ["O", 0.88, 0.5206, 0.4983], ["O", 0.1034, 0.78, 0.4067], ["B", 0.1692, 0.2471, 0.5027], ["B", 0.8079, 0.0838, 0.8023], ["B", 0.3232, 0.1082, 0.4675], ["O", 0.7985, 0.6002, 0.3366], ["O", 0.8244, 0.1012, 0.0712], ["B", 0.0111, 0.2481, 0.8923], ["O", 0.4948, 0.7302, 0.0552], ["B", 0.7558, 0.8989, 0.3461], ["O", 0.1932, 0.1243, 0.7404], ["B", 0.6167, 0.369, 0.1139], ["O", 0.7891, 0.148, 0.7083], ["O", 0.6509, 0.3248, 0.2127], ["O", 0.0654, 0.0173, 0.9489], ["O", 0.1066, 0.0619, 0.2698], ["Hf", 0.9812, 0.894, 0.8685], ["O", 0.5258, 0.7273, 0.8692], ["B", 0.1787, 0.039, 0.3526], ["O", 0.9037, 0.0789, 0.5414], ["B", 0.7581, 0.3419, 0.2475], ["O", 0.7113, 0.9205, 0.6228], ["O", 0.2721, 0.5659, 0.823], ["O", 0.2978, 0.8977, 0.1068], ["B", 0.8976, 0.7142, 0.6842], ["O", 0.523, 0.4736, 0.4035], ["B", 0.2725, 0.1355, 0.6689], ["O", 0.2091, 0.3099, 0.4205], ["B", 0.0739, 0.8853, 0.4347], ["B", 0.9263, 0.5243, 0.5987], ["O", 0.2512, 0.1632, 0.5478], ["O", 0.3755, 0.3715, 0.3301], ["O", 0.8674, 0.5023, 0.0222], ["O", 0.5669, 0.6617, 0.3767], ["O", 0.6811, 0.7519, 0.9939], ["O", 0.7379, 0.098, 0.8903], ["O", 0.9277, 0.7667, 0.7763], ["O", 0.6611, 0.7652, 0.733], ["O", 0.1502, 0.9702, 0.4365], ["O", 0.9031, 0.8559, 0.0072], ["O", 0.9666, 0.9039, 0.4584], ["O", 0.2802, 0.0925, 0.365], ["O", 0.226, 0.5961, 0.0145], ["Hf", 0.7904, 0.8035, 0.1058], ["B", 0.9195, 0.1614, 0.0563], ["O", 0.3271, 0.021, 0.9563], ["B", 0.5918, 0.5614, 0.422], ["B", 0.5739, 0.7357, 0.9716], ["B", 0.0876, 0.5883, 0.243], ["O", 0.814, 0.7507, 0.616], ["O", 0.686, 0.4326, 0.051], ["O", 0.8081, 0.2907, 0.5401], ["B", 0.6208, 0.7483, 0.3289], ["B", 0.1747, 0.7525, 0.323], ["O", 0.4244, 0.0818, 0.5006], ["O", 0.7927, 0.899, 0.2429], ["O", 0.8885, 0.0078, 0.7991], ["O", 0.4688, 0.7778, 0.6918], ["O", 0.0961, 0.5285, 0.1477], ["O", 0.5433, 0.1615, 0.0527], ["O", 0.8678, 0.6793, 0.175], ["O", 0.271, 0.7726, 0.6967], ["O", 0.2502, 0.4834, 0.6473], ["B", 0.2751, 0.3212, 0.3284], ["B", 0.4619, 0.1033, 0.6097], ["O", 0.9253, 0.4714, 0.8405], ["O", 0.2371, 0.8338, 0.2768], ["B", 0.7273, 0.8152, 0.655], ["O", 0.995, 0.1508, 0.1406], ["B", 0.3649, 0.966, 0.0448], ["O", 0.5103, 0.3497, 0.0798], ["B", 0.2105, 0.5049, 0.7511], ["B", 0.3244, 0.5377, 0.5811], ["B", 0.888, 0.6219, 0.2686], ["B", 0.2657, 0.2189, 0.143], ["O", 0.6862, 0.5399, 0.4806], ["O", 0.4723, 0.9768, 0.0832], ["O", 0.6104, 0.7608, 0.2137], ["O", 0.3763, 0.6343, 0.6036], ["O", 0.5668, 0.1022, 0.6338], ["B", 0.9453, 0.5143, 0.9436], ["O", 0.1775, 0.6482, 0.2791], ["Hf", 0.9294, 0.2342, 0.6302], ["O", 0.4168, 0.7851, 0.2248], ["B", 0.3705, 0.7268, 0.6703], ["B", 0.2419, 0.6356, 0.9085], ["O", 0.3427, 0.4855, 0.4829]]}, "structure_after_r2scan": {"lattice_angstrom": [[12.389, -0.158, -0.229], [-0.158, 11.601, 0.238], [-0.229, 0.238, 11.901]], "sites_fractional": [["B", 0.3961, 0.4817, 0.4407], ["O", 0.7094, 0.1573, 0.4049], ["O", 0.9898, 0.587, 0.9479], ["O", 0.9692, 0.5918, 0.2938], ["B", 0.7637, 0.067, 0.9999], ["O", 0.1502, 0.9428, 0.7824], ["O", 0.9633, 0.4175, 0.6441], ["B", 0.7549, 0.4675, 0.0494], ["O", 0.0063, 0.2792, 0.7797], ["Hf", 0.7393, 0.0807, 0.5622], ["B", 0.5778, 0.0366, 0.0634], ["O", 0.6804, 0.9968, 0.0471], ["O", 0.9451, 0.2309, 0.9606], ["B", 0.2054, 0.8437, 0.7892], ["O", 0.2771, 0.2948, 0.2273], ["B", 0.9145, 0.9669, 0.4897], ["O", 0.0998, 0.4617, 0.795], ["O", 0.3904, 0.1667, 0.1334], ["O", 0.0934, 0.2379, 0.5456], ["O", 0.1319, 0.2144, 0.9227], ["O", 0.6884, 0.8108, 0.3917], ["B", 0.3317, 0.8239, 0.2137], ["O", 0.2063, 0.1356, 0.1287], ["Hf", 0.203, 0.0661, 0.8991], ["O", 0.9494, 0.6176, 0.6607], ["B", 0.7828, 0.547, 0.4411], ["O", 0.8135, 0.9594, 0.4344], ["O", 0.8076, 0.3228, 0.3209], ["B", 0.4827, 0.2193, 0.0978], ["O", 0.165, 0.7632, 0.8688], ["B", 0.5328, 0.7461, 0.7566], ["B", 0.9982, 0.4111, 0.7664], ["O", 0.4225, 0.1459, 0.6771], ["B", 0.5055, 0.7435, 0.1644], ["B", 0.7784, 0.2478, 0.4074], ["O", 0.8098, 0.4119, 0.139], ["B", 0.0709, 0.5726, 0.0273], ["B", 0.109, 0.1108, 0.1777], ["O", 0.8761, 0.5249, 0.4979], ["O", 0.1037, 0.7602, 0.4022], ["B", 0.1871, 0.2462, 0.4986], ["B", 0.8366, 0.0904, 0.8064], ["B", 0.3357, 0.1083, 0.4641], ["O", 0.7815, 0.5878, 0.3312], ["O", 0.8388, 0.1083, 0.0746], ["B", 0.0316, 0.2397, 0.8919], ["O", 0.4857, 0.7142, 0.0573], ["B", 0.7682, 0.8863, 0.3514], ["O", 0.2435, 0.1524, 0.7451], ["B", 0.593, 0.3848, 0.1154], ["O", 0.8153, 0.1532, 0.7067], ["O", 0.6432, 0.3477, 0.215], ["O", 0.0966, 0.9764, 0.9849], ["O", 0.109, 0.0439, 0.2762], ["Hf", 0.9922, 0.8917, 0.8855], ["O", 0.5032, 0.726, 0.8652], ["B", 0.1831, 0.0231, 0.3606], ["O", 0.9281, 0.0606, 0.5532], ["B", 0.7537, 0.3596, 0.2257], ["O", 0.725, 0.9264, 0.6373], ["O", 0.246, 0.5914, 0.8177], ["O", 0.3182, 0.9026, 0.1271], ["B", 0.8976, 0.7177, 0.6868], ["O", 0.4987, 0.4917, 0.4853], ["B", 0.3137, 0.155, 0.6688], ["O", 0.2146, 0.3131, 0.4094], ["B", 0.0817, 0.8632, 0.4452], ["B", 0.9255, 0.5233, 0.6005], ["O", 0.2758, 0.1701, 0.5438], ["O", 0.3775, 0.4099, 0.3524], ["O", 0.8064, 0.5217, 0.9651], ["O", 0.568, 0.6486, 0.3792], ["O", 0.6606, 0.7546, 0.9874], ["O", 0.76, 0.0837, 0.8868], ["O", 0.9463, 0.7887, 0.7601], ["O", 0.6352, 0.7678, 0.7279], ["O", 0.1578, 0.952, 0.4491], ["O", 0.8814, 0.8632, 0.9965], ["O", 0.9808, 0.8763, 0.4818], ["O", 0.2823, 0.0816, 0.3672], ["O", 0.173, 0.6066, 0.0001], ["Hf", 0.7706, 0.8104, 0.0988], ["B", 0.9364, 0.1643, 0.0572], ["O", 0.3452, 0.0153, 0.9607], ["B", 0.5858, 0.5562, 0.4517], ["B", 0.5556, 0.7308, 0.9685], ["B", 0.0565, 0.5876, 0.2283], ["O", 0.7964, 0.7359, 0.64], ["O", 0.643, 0.4622, 0.0442], ["O", 0.8321, 0.2626, 0.512], ["B", 0.6254, 0.7368, 0.3303], ["B", 0.1713, 0.7385, 0.3177], ["O", 0.4387, 0.0869, 0.4898], ["O", 0.7989, 0.8917, 0.2464], ["O", 0.9324, 0.0372, 0.8179], ["O", 0.4524, 0.7361, 0.6737], ["O", 0.0483, 0.5279, 0.1318], ["O", 0.5668, 0.1534, 0.0665], ["O", 0.8388, 0.6703, 0.1611], ["O", 0.2981, 0.8306, 0.7345], ["O", 0.2279, 0.4893, 0.65], ["B", 0.2906, 0.3403, 0.3296], ["B", 0.4892, 0.1198, 0.5925], ["O", 0.9116, 0.4435, 0.832], ["O", 0.2523, 0.8148, 0.2913], ["B", 0.7186, 0.8128, 0.667], ["O", 0.0141, 0.153, 0.1395], ["B", 0.3857, 0.9617, 0.0548], ["O", 0.4943, 0.3362, 0.0885], ["B", 0.1891, 0.5118, 0.754], ["B", 0.2758, 0.5709, 0.5805], ["B", 0.8652, 0.6151, 0.2598], ["B", 0.2919, 0.2012, 0.1659], ["O", 0.686, 0.5242, 0.4903], ["O", 0.4966, 0.9578, 0.079], ["O", 0.61, 0.7552, 0.2133], ["O", 0.2779, 0.685, 0.6033], ["O", 0.5948, 0.1225, 0.6056], ["B", 0.9042, 0.5156, 0.9164], ["O", 0.1527, 0.6437, 0.2546], ["Hf", 0.9521, 0.2275, 0.6191], ["O", 0.422, 0.7611, 0.2331], ["B", 0.3434, 0.7473, 0.6747], ["B", 0.1954, 0.6516, 0.8958], ["O", 0.3118, 0.5356, 0.4813]]}, "run_times": ["r²SCAN and HSE06 on the channel's crystal in our DFT code (8 atoms): 26 s on 16 vCPUs (Intel Xeon).", "melt, quench and vibrations of the glass with PET-MAD, 6 runs (125 atoms): 3,006 to 3,530 s each on 4 vCPUs (AMD EPYC, Intel Xeon).", "r²SCAN relaxation of the glass in our DFT code, 6 runs (125 atoms): 363 to 659 s each on 16 vCPUs (AMD EPYC).", "levels of the glass in our DFT code, once with HSE06 and twice with dielectric-dependent PBE0, 6 runs (125 atoms): 236 to 703 s each on 16 vCPUs (AMD EPYC, Intel Xeon).", "melt and quench of the insulator on the channel with PET-MAD, 10 runs (244 atoms): 592 to 1,449 s each on 16 vCPUs (AMD EPYC, Intel Xeon).", "r²SCAN relaxation of the stack in our DFT code, 10 runs (244 atoms): 160 to 281 s each on 16 vCPUs (AMD EPYC, Intel Xeon)."]}